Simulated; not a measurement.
{"formula": "KMgF3", "space_group": "Pm-3m", "property": "relaxed structure and ground state", "method": {"name": "SCAN", "program": "VASP 6.6.1", "in_general": "The crystal is relaxed with density functional theory in VASP, a plane-wave PAW code, using SCAN, a meta-GGA functional, with spin. DFT starts from a learned potential's guess (PET-MAD or PET-OMat) where that lies near the starting structure, and from the starting structure too where the guess goes far. A few collinear magnetic orders are tried wherever a moment survives, and the relaxation keeps the starting symmetry unless such an order lowers it. All this is at 0 K, for perfectly ordered crystals, without zero-point energy, spin–orbit coupling, a Hubbard U or long-range dispersion forces. VASP gives the energies, forces and stresses, and our own optimiser moves the atoms and the cell, with the stress corrected for the finite cutoff."}, "structure": {"cell": {"a": 3.956}, "sites": [["K", "1a", 0, 0, 0], ["Mg", "1b", 0.5, 0.5, 0.5], ["F", "3c", 0, 0.5, 0.5]], "relaxed_in": "SCAN", "starting_structure": "a measured one from the Crystallography Open Database", "before_relaxation": {"space_group": "Pm-3m", "cell": {"a": 3.99}, "sites": [["K", "1a", 0, 0, 0], ["Mg", "1b", 0.5, 0.5, 0.5], ["F", "3c", 0, 0.5, 0.5]]}}, "values": {"volume_Å3_per_atom": 12.38, "density_g_per_cm3": 3.23, "formation_energy_eV_per_atom": -3.618, "band_gap_eV": 8.35, "least_direct_gap_eV": 8.67, "magnetic_order": "none"}, "measured": ["Measured at an unlisted temperature: a = 3.990 Å (Chakhmouradian et al., Physics and Chemistry of Minerals, 2001; COD 9006966). The relaxed volume is 2.5% smaller."], "notes_on_the_results": {"notes": ["Relaxed KMgF₃: space group Pm-3m, 5 atoms in the primitive cell, 12.38 Å³ per atom, 3.23 g/cm³", "Neighbours: K has 12 F at 2.80 Å [KF₁₂ cuboctahedron]. Mg has 6 F at 1.98 Å [MgF₆ octahedron]. F has 2 Mg at 1.98 Å (180° apart) and 4 K at 2.80 Å. The shortest K–Mg distance is 3.43 Å, K–K 3.96 Å and Mg–Mg 3.96 Å.", "Formation energy: −3.618 eV per atom, from bcc K (space group Im-3m), hcp Mg (space group P6_3/mmc) and F₂ molecules.", "Magnetism: no moments survive from a start with parallel spins.", "Band gap (SCAN): 8.35 eV, indirect, from R to Γ. The least direct gap is 8.67 eV, at Γ."]}, "run_times": {"this_calculation": ["VASP, SCAN single point, 2 runs (5 atoms): 27 s (500 k-points) and 30 s (5×5×5 k-mesh, spin-polarised, light settings) on 4 vCPUs (Intel Xeon).", "The learned potential PET-OMat, finite-difference Hessian to precondition DFT's relaxation (5 atoms): 7 s on 4 vCPUs (Intel Xeon).", "VASP, SCAN relaxation (5 atoms, 5×5×5 k-mesh, 3 steps): 49 s on 4 vCPUs (Intel Xeon).", "VASP, SCAN single point with band energies (5 atoms, 128 k-points, bands at 49 k-points): 60 s on 4 vCPUs (Intel Xeon).", "Together these used 12 vCPU-minutes."]}}